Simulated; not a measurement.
{"formula": "BiScNbO6", "space_group": "P4_2nm", "property": "optical response and colour of a metal", "method": {"name": "r²SCAN", "program": "dft", "known_error": "In our tests on 21 metals, its reflectance near 633 nm missed the measured one by 4 percentage points in the median, but by 19 to 28 in copper, TiN and AuAl₂, and in an earlier test by 38 in VN."}, "notes": ["The spectrum is that of independent particles, without local fields or spin–orbit coupling. The free electrons' damping isn't calculated, but taken as 0.1 eV. The transitions between bands are smeared by 0.1 eV, and their lifetimes, which would smooth peaks and dips, are left out.", "A reflectance is a flat surface's at normal incidence, and the colour is that of its mirror reflection in daylight. They and ε are means over polarisations. The film is free-standing and has that mean ε, and the sunlight is AM1.5G. The sphere is far smaller than the wavelength, and a value for a range is a mean over photon energy. The dip is the lowest clear local minimum from 390 to 750 nm, and its place is only rough.", "Correlation, which makes the electrons of a narrow d band heavier, is left out, so the real plasma energies are probably lower.", "The lowest plasmon is taken as the first energy at which ε₁ rises through zero with an ε₂ under 2, or under 5 if that zero is sharp. The strongest peak of energy loss can lie far higher."], "caution": "The crystal's structure or ground state is in some doubt; see the notes after the results.", "structure": {"cell": {"a": 4.864, "c": 9.818}, "sites": [["Bi", "2a", 0, 0, 0], ["Sc", "2a", 0, 0, 0.3297], ["Nb", "2a", 0, 0, 0.6667], ["O", "4c", 0.1814, 0.1814, 0.5021], ["O", "4c", 0.1958, 0.1958, 0.8109], ["O", "4c", 0.2086, 0.2086, 0.1696]], "relaxed_in": "r²SCAN", "starting_structure": "a calculated one from the Alexandria database"}, "values": {"unscreened_plasma_energy_of_free_electrons_eV": 1.99, "least_unscreened_plasma_energy_over_polarisations_eV": 1.24, "polarisation_of_plasmon_and_onset": "across c", "lowest_plasmon_eV": 1.08, "interband_onset_eV": null, "width_of_clear_window_above_plasmon_eV": 0.52, "reflectance_percent": {"450 nm": 18, "550 nm": 20, "633 nm": 23, "650 nm": 22}, "permittivity_at_633_nm": {"ε1": 6.7, "ε2": 3.1}, "dip_in_reflectance": {"wavelength_nm": 480, "reflectance_percent": 17}, "interband_ε2": {"0.5 eV": 11, "0.75 eV": 3.0, "1 eV": 0.18, "1.25 eV": 0.07, "1.5 eV": 0.37, "2 eV": 3.3, "3 eV": 3.5, "5 eV": 7.3}, "colour_CIELAB": {"L*": 53, "a*": 6, "b*": 5, "C*": 7}, "sunlight_absorbed_by_an_opaque_piece_percent": 75, "daylight_through_a_10_nm_film_percent": 68, "width_of_hyperbolic_range_eV": 0.17, "absorption_of_a_small_sphere_in_water_um2_per_um3": {"400 to 700 nm": 8.4, "700 to 1350 nm": 5.0}, "mean_interband_ε2_from_800_to_2500_nm": 2.0}, "ground_state": {"method": "r²SCAN", "program": "dft", "energy_above_hull_meV_per_atom": 92, "magnetic_order": "none"}, "notes_on_the_results": {"notes": ["The free electrons' plasma energy is 1.99 eV (2.3 across c and 1.2 along c). The plasmon is given for light polarised across c, where the crystal conducts best. With the transitions between bands, the lowest plasmon lies at 1.08 eV, where that polarisation's ε₁ rises through zero and ε₂, with the free electrons' part, is 0.46. By axis, the lowest plasmons are: 1.08 eV across c and 0.86 eV along c.", "Up to 8 eV, the mean ε₂ of the transitions between bands has local peaks of 3.9 at 2.2 eV, 5.2 at 3.2 eV, 7.2 at 5.0 eV and 5.5 at 6.4 eV. For light polarised across c, the ε₂ of the transitions between bands is already over 1 at 0.3 eV, the lowest energy that is looked at, so no onset is given. But it falls under 1 higher up. Counting only energies below 5 eV, it stays there longest from 0.93 eV, and that stretch ends at 1.61 eV. It stays under 1 from the plasmon up to 1.61 eV, which is a clear window of 0.52 eV.", "At 633 nm, depending on the polarisation, it reflects 22% across c and 25% along c, a contrast of 3 points.", "Between 0.5 and 5 eV, a small sphere of it in water absorbs with its most prominent peak at 0.94 eV, where its cross-section for each volume is 42 μm² per μm³ and ε is −3.0 + 1.4i for the polarisation that absorbs most. The sphere's plasmon needs ε₁ near −3.5 and a small ε₂.", "From 0.88 eV to 1.05 eV the crystal is hyperbolic: ε₁ is negative for one polarisation and positive for another, and in both larger in size than ε₂. The loss matters least at 0.96 eV, where ε is −2.6 + 1.2i across c and 2.2 + 0.22i along c. Its lower end is set by the positive ε₁, and just beyond it ε is 0.36 + 0.54i along c. Its upper end is set by the negative ε₁, and just beyond it ε is −0.41 + 0.51i across c.", "The remaining notes are on the crystal's structure and ground state.", "By the formula's charges, its Bi has a partly filled s shell, so in the real crystal those ions may split into two valences and open a gap. In our tests BaBiO₃, SrBiO₃ and BiO₂ were metals with one Bi site, but had gaps in lower forms with two."]}, "run_times": {"this_property": ["r²SCAN single point with independent-particle optics (18 atoms, 294 k-points, 147-point k-mesh for the optics, 170 bands, k·p interpolation between the k-points): 1.9 min on 4 vCPUs (AMD EPYC)."]}}